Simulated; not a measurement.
{"formula": "Hf3PtAl3Ge2", "space_group": "P-62m", "property": "plasma frequency and Fermi velocity", "method": {"name": "r²SCAN", "program": "The DFT code and BoltzTraP2 26.3.1", "known_error": "In our tests on 28 metals, its plasma frequencies missed the measured ones by 13% in the median and were mostly too high, most of all in the magnets Fe and FeSn, at 1.7 and 2.6 times the measured."}, "notes": ["BoltzTraP2 interpolated the bands from 312 irreducible k-points. The sums over the Fermi surface are at 300 K, without spin–orbit coupling. The plasma frequency is Drude's, unscreened. All electrons are taken to have one mean free path λ, which isn't calculated. Correlations that make electrons heavier are left out."], "structure": {"cell": {"a": 6.796, "c": 3.865}, "sites": [["Hf", "3f", 0.4038, 0, 0], ["Pt", "1a", 0, 0, 0], ["Al", "3g", 0.7548, 0, 0.5], ["Ge", "2d", "1/3", "2/3", 0.5]], "relaxed_in": "r²SCAN", "starting_structure": "a calculated one from the Alexandria database"}, "values": {"plasma_frequency_eV": 3.16, "rms_fermi_velocity_1e5_m_per_s": 3.44, "resistivity_times_mean_free_path_1e-16_ohm_m2": 19.3, "lowest_plasma_frequency_eV": 2.29, "highest_plasma_frequency_eV": 3.51, "resistivity_times_mean_free_path_along_best_axis_1e-16_ohm_m2": 16.3, "resistivity_times_mean_free_path_along_worst_axis_1e-16_ohm_m2": 30.5}, "ground_state": {"method": "r²SCAN", "program": "dft", "energy_above_hull_meV_per_atom": 93, "magnetic_order": "none"}, "notes_on_the_results": {"notes": ["The plasma frequency is 3.51 eV in the ab plane and 2.29 along c, with a root mean square of 3.16. On their own k-mesh, these sums have 0.55 states per eV and atom at the Fermi level.", "The resistivity times λ is 16.3 × 10⁻¹⁶ Ω m² in the ab plane and 30.5 along c, with a harmonic mean of 19.3."]}, "run_times": {"this_property": ["r²SCAN single point with band energies, 2 runs (9 atoms, 360 k-points): 19 s (bands at 56 k-points) and 27 s (bands at 126 k-points) on 4 vCPUs (AMD EPYC).", "r²SCAN single point with band energies, 3 runs (9 atoms, 360 k-points): from 13 s (bands at 312 k-points) to 24 s (bands at 320 k-points) on 16 vCPUs (AMD EPYC), summing to 56 s.", "BoltzTraP2, band interpolation and Boltzmann transport, 3 runs (9 atoms): from 4 s (4 bands, 56 irreducible k-points) to 6 s (5 bands, 126 irreducible k-points) on 4 vCPUs (Intel Xeon), summing to 14 s.", "Together these used 19 vCPU-minutes."]}}